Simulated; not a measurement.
{"material": "amorphous SiO₂/largely crystalline HfO₂ with an oxide layer of 75% Mo and 25% Ta", "family": "dipole layers between amorphous silica and largely crystalline hafnia", "design": {"dopant": "Ta", "codopant": "Mo", "share": 75}, "added_cations_1e14_per_cm2": {"Mo": 5.44, "Ta": 1.81}, "method": "Learned potentials made this structure. NEP89 quenched the two films, and PET-MAD relaxed them, and then, with every mass set to 25 u, melted the middle of the stack at 5000 K, held it at 3200 K for 4.5 ps, cooled it to 1400 K in 9 ps and then to 100 K, and relaxed it. r²SCAN at 500 eV (PAW, Γ point, dipole correction) then relaxed it for up to 12 steps, towards 0.12 eV/Å. Atoms tagged 0 stayed where the potentials put them, and those tagged 2 moved as one body. The undoped stacks' and crystalline oxides' values were calculated beforehand in the DFT code, with the same PAW files. A threshold shift is the vacuum step of a blank, which is the same stack with a layer of HfO₂, less this stack's.", "check_against_measurements": "This method missed its check: for six elements, differences between mean shifts were 0.32 V off, where 0.25 was allowed and predicting no change gives 0.44. That supports a large change's direction, and not its size. The other quantities are unchecked. No measured shift was compared for Mo.", "limits": "There is no silicon channel, gate metal or fixed charge, and the layer was put at the interface by hand. The potentials have no explicit long-range electrostatics. PET-MAD's energies favour large dipoles more than r²SCAN's do, so it probably exaggerates differences between layers. The slab's free faces can set its gap. The melt's height is fixed by an assumed volume for each oxide, which the added thickness mostly repeats.", "note": "This is one small glass. Its step scatters from glass to glass by 0.6 to 1.2 V, depending on the layer, so only the mean of many is a prediction. A state's shares are as the DFT code divides it among the atoms, and another division would give other shares.", "zero_of_the_shifts": "The blank only adds HfO₂ to HfO₂, which should shift nothing, yet its vacuum step lies 0.26 ± 0.05 V from that of the stack with no layer, for an unknown cause. So the zero of these shifts is unsure by about that much, and those from the blank were mostly more negative than the measured ones.", "threshold_shift_of_all_cells_V": {"mean": -0.42, "standard_error": 0.08, "cells": 127, "mean_from_the_stack_with_no_layer": -0.156}, "r2SCAN": {"vacuum_step_hafnia_less_silica_eV": -0.54, "slab_gap_eV": 2.18, "highest_filled_state_shares": {"O": 0.95, "Si": 0.0, "Hf": 0.05, "Mo": 0.0, "Ta": 0.0}, "lowest_empty_state_shares": {"O": 0.41, "Si": 0.01, "Hf": 0.02, "Mo": 0.56, "Ta": 0.0}, "threshold_shift_V": -0.75, "largest_force_left_eV_per_angstrom": 0.081, "dopants": {"Mo": {"effective_coordination_number": 3.87, "oxygen_bond_angstrom": 1.774, "share_of_its_oxygens_on_Si": 0.2, "share_of_its_oxygens_on_Hf": 0.56}, "Ta": {"effective_coordination_number": 5.07, "oxygen_bond_angstrom": 1.945, "share_of_its_oxygens_on_Si": 0.09, "share_of_its_oxygens_on_Hf": 0.91}}, "Si_O_Si_bridges": 43, "oxygens_on_one_Si": 10, "O_O_bonds": 0}, "structure_from_the_learned_potentials": {"cell_angstrom": [10.5, 10.5, 31.0], "elements": "O Si O Si O O O Si Si Si Si O O O O O O O Si O O O O O O O O Si Si O O O Si Si Si Si O O O O O Si O Si Si O O Si O O O Si Si Si O O Si O O O O O O O O O O Si Si O O Si O O O Hf Hf O O O O Hf Hf O O Hf O O O Hf Hf O Hf O O O O O O Hf Hf Hf O Hf Hf O O O O O O O O O Hf Hf Hf O O O O Hf Hf O O O Hf O O Hf O Hf Hf O Hf O O O O Hf O O O O O Mo O Mo O O O O O O O Mo O O O O O Mo Mo O O O Ta O O O Ta O O O Mo", "tags": "0001110010001000011100110010001011000011000011100001111111001111101111101221112211222212211111211122221112111111111222212222221111212121221222221111111111111111111111111111111", "positions_angstrom": [[5.39, 8.342, 6.052], [2.246, 3.444, 6.136], [2.34, 6.485, 8.12], [3.583, 8.742, 11.251], [9.167, 5.193, 10.93], [5.054, 10.033, 16.802], [1.194, 2.421, 5.419], [0.856, 8.887, 6.635], [7.992, 4.308, 10.251], [4.861, 2.137, 6.751], [2.404, 6.354, 6.491], [0.125, 1.775, 7.744], [9.671, 9.549, 10.718], [1.341, 10.381, 6.197], [5.27, 7.155, 8.368], [6.27, 3.005, 6.763], [5.158, 4.375, 8.611], [3.55, 3.699, 10.406], [2.494, 0.685, 12.674], [3.015, 7.938, 12.566], [3.773, 2.955, 5.844], [7.704, 4.504, 8.646], [9.023, 10.466, 13.131], [4.803, 3.73, 13.173], [3.962, 6.274, 6.122], [1.108, 8.76, 8.232], [2.571, 8.252, 10.111], [6.443, 4.4, 7.615], [5.823, 9.786, 6.666], [7.312, 9.922, 6.077], [7.374, 0.242, 10.493], [1.628, 7.661, 5.896], [5.371, 7.31, 14.801], [7.117, 1.731, 11.012], [0.986, 2.712, 8.724], [5.941, 8.342, 9.223], [6.418, 5.698, 6.623], [5.719, 9.681, 8.295], [3.459, 10.316, 11.672], [0.347, 8.458, 12.852], [4.353, 1.982, 8.302], [0.433, 1.247, 6.24], [5.031, 0.62, 6.192], [8.786, 10.09, 6.63], [10.217, 9.834, 12.246], [5.081, 8.46, 10.639], [2.849, 0.445, 14.232], [1.553, 7.498, 9.134], [9.752, 8.802, 6.367], [9.444, 0.815, 5.778], [1.853, 4.984, 5.801], [2.249, 3.12, 11.153], [0.214, 5.067, 10.474], [1.7, 7.836, 13.522], [0.953, 0.364, 12.287], [2.643, 2.278, 12.448], [7.945, 0.974, 13.834], [5.724, 2.311, 10.447], [0.121, 3.906, 9.371], [8.699, 10.322, 8.245], [7.537, 8.318, 9.562], [5.482, 6.405, 13.416], [7.192, 1.82, 12.631], [0.553, 6.569, 9.983], [1.621, 2.06, 10.058], [2.088, 3.343, 7.735], [1.305, 4.413, 11.491], [8.383, 9.73, 9.733], [4.684, 3.07, 9.463], [8.273, 2.728, 10.454], [8.525, 1.928, 15.0], [5.295, 6.881, 6.766], [3.74, 4.839, 18.154], [7.744, 0.53, 25.577], [7.416, 9.28, 23.764], [9.392, 9.663, 18.131], [7.264, 7.463, 20.359], [7.7, 3.594, 18.359], [10.185, 0.535, 25.526], [4.888, 9.287, 23.568], [4.16, 1.671, 19.19], [9.981, 5.656, 21.36], [1.054, 4.03, 24.053], [2.494, 4.029, 25.579], [4.935, 7.535, 25.526], [8.89, 5.78, 25.153], [5.987, 5.653, 19.984], [7.744, 4.03, 25.581], [2.167, 2.28, 23.765], [4.722, 2.292, 21.422], [4.554, 9.259, 21.449], [6.406, 2.331, 20.195], [4.64, 5.592, 21.507], [3.58, 0.602, 21.391], [2.494, 0.529, 25.579], [6.051, 0.449, 21.955], [7.694, 0.504, 18.224], [0.885, 7.763, 21.884], [7.416, 2.282, 23.766], [3.639, 5.78, 25.154], [3.64, 9.279, 25.153], [6.304, 4.032, 24.054], [8.843, 7.529, 21.683], [7.829, 3.405, 16.289], [9.962, 9.335, 21.447], [2.166, 9.28, 23.764], [0.748, 4.03, 21.966], [4.534, 6.34, 15.875], [6.88, 7.514, 15.284], [0.444, 9.133, 19.608], [2.522, 10.49, 17.511], [6.12, 4.076, 21.951], [2.604, 7.317, 17.98], [3.529, 7.289, 21.169], [10.421, 2.268, 21.373], [1.053, 0.53, 24.054], [8.89, 2.281, 25.154], [10.185, 4.036, 25.523], [10.139, 2.288, 23.569], [1.409, 1.386, 19.791], [7.745, 7.53, 25.578], [1.054, 7.531, 24.051], [8.89, 9.28, 25.153], [2.494, 7.529, 25.577], [10.138, 9.29, 23.567], [10.138, 5.789, 23.568], [3.283, 9.748, 15.689], [0.717, 0.467, 22.014], [5.95, 9.244, 20.04], [1.811, 7.636, 20.065], [2.166, 5.779, 23.764], [7.162, 0.43, 20.208], [6.304, 7.53, 24.053], [8.917, 0.8, 21.087], [6.303, 0.53, 24.052], [6.004, 7.501, 21.946], [7.417, 5.78, 23.767], [10.185, 7.536, 25.524], [0.784, 5.992, 19.923], [3.639, 2.28, 25.155], [4.889, 2.286, 23.57], [4.934, 4.035, 25.526], [4.935, 0.532, 25.525], [4.888, 5.789, 23.569], [8.177, 9.331, 16.516], [2.842, 0.542, 19.222], [6.946, 7.509, 18.177], [0.345, 5.3, 14.832], [8.444, 9.176, 19.876], [8.781, 3.77, 21.316], [1.936, 2.785, 17.479], [6.735, 4.721, 11.278], [3.632, 3.936, 21.239], [10.299, 3.137, 19.389], [9.562, 6.397, 15.122], [7.982, 7.22, 16.812], [1.948, 8.372, 15.034], [9.587, 7.635, 17.557], [6.792, 0.094, 14.567], [10.278, 4.003, 13.925], [1.391, 6.22, 13.632], [3.152, 5.938, 17.042], [0.29, 2.584, 17.786], [4.584, 8.653, 14.632], [6.346, 2.107, 16.5], [8.446, 5.798, 19.949], [6.686, 0.254, 16.474], [7.788, 5.474, 16.685], [3.187, 9.304, 19.801], [7.159, 4.316, 14.409], [7.325, 4.138, 20.097], [9.926, 3.672, 16.587], [10.334, 0.844, 17.493], [1.755, 5.161, 16.165], [6.131, 4.724, 13.048]]}, "structure_after_r2SCAN": {"cell_angstrom": [10.5, 10.5, 31.0], "elements": "O Si O Si O O O Si Si Si Si O O O O O O O Si O O O O O O O O Si Si O O O Si Si Si Si O O O O O Si O Si Si O O Si O O O Si Si Si O O Si O O O O O O O O O O Si Si O O Si O O O Hf Hf O O O O Hf Hf O O Hf O O O Hf Hf O Hf O O O O O O Hf Hf Hf O Hf Hf O O O O O O O O O Hf Hf Hf O O O O Hf Hf O O O Hf O O Hf O Hf Hf O Hf O O O O Hf O O O O O Mo O Mo O O O O O O O Mo O O O O O Mo Mo O O O Ta O O O Ta O O O Mo", "tags": "0001110010001000011100110010001011000011000011100001111111001111101111101221112211222212211111211122221112111111111222212222221111212121221222221111111111111111111111111111111", "positions_angstrom": [[5.39, 8.342, 6.052], [2.246, 3.444, 6.136], [2.34, 6.485, 8.12], [3.6, 8.694, 11.248], [9.192, 5.145, 10.943], [5.115, 9.892, 16.675], [1.194, 2.421, 5.419], [0.856, 8.887, 6.635], [8.05, 4.247, 10.223], [4.861, 2.137, 6.751], [2.404, 6.354, 6.491], [0.125, 1.775, 7.744], [9.734, 9.42, 10.632], [1.341, 10.381, 6.197], [5.27, 7.155, 8.368], [6.27, 3.005, 6.763], [5.158, 4.375, 8.611], [3.616, 3.617, 10.461], [2.526, 0.596, 12.662], [2.997, 7.864, 12.526], [3.773, 2.955, 5.844], [7.704, 4.504, 8.646], [9.062, 10.311, 13.008], [4.853, 3.466, 13.109], [3.962, 6.274, 6.122], [1.108, 8.76, 8.232], [2.59, 8.248, 10.088], [6.443, 4.4, 7.615], [5.823, 9.786, 6.666], [7.312, 9.922, 6.077], [7.432, 0.164, 10.485], [1.628, 7.661, 5.896], [5.426, 7.048, 14.678], [7.189, 1.67, 10.945], [0.986, 2.712, 8.724], [5.941, 8.342, 9.223], [6.418, 5.698, 6.623], [5.719, 9.681, 8.295], [3.525, 10.271, 11.659], [0.325, 8.245, 12.773], [4.353, 1.982, 8.302], [0.433, 1.247, 6.24], [5.031, 0.62, 6.192], [8.786, 10.09, 6.63], [10.268, 9.652, 12.174], [5.103, 8.422, 10.642], [2.923, 0.354, 14.204], [1.553, 7.498, 9.134], [9.752, 8.802, 6.367], [9.444, 0.815, 5.778], [1.853, 4.984, 5.801], [2.27, 3.074, 11.155], [0.242, 5.061, 10.478], [1.685, 7.67, 13.484], [1.02, 0.158, 12.259], [2.573, 2.2, 12.451], [7.989, 0.804, 13.709], [5.799, 2.244, 10.372], [0.121, 3.906, 9.371], [8.699, 10.322, 8.245], [7.544, 8.272, 9.513], [5.43, 6.186, 13.265], [7.273, 1.749, 12.558], [0.552, 6.565, 9.978], [1.63, 2.046, 10.041], [2.088, 3.343, 7.735], [1.372, 4.409, 11.446], [8.42, 9.657, 9.704], [4.726, 3.046, 9.463], [8.346, 2.662, 10.379], [8.597, 1.701, 14.903], [5.295, 6.881, 6.766], [3.966, 4.372, 17.952], [7.751, 0.168, 25.326], [7.423, 8.918, 23.513], [9.46, 9.412, 17.892], [7.31, 7.135, 20.11], [7.868, 3.242, 18.169], [10.192, 0.173, 25.276], [4.894, 8.924, 23.317], [4.169, 1.386, 18.995], [10.055, 5.34, 21.099], [1.06, 3.668, 23.802], [2.5, 3.666, 25.328], [4.941, 7.172, 25.275], [8.897, 5.418, 24.902], [6.051, 5.327, 19.737], [7.751, 3.668, 25.331], [2.174, 1.918, 23.514], [4.764, 1.961, 21.167], [4.596, 8.886, 21.203], [6.452, 2.002, 19.94], [4.68, 5.255, 21.255], [3.597, 0.261, 21.144], [2.501, 0.167, 25.328], [6.062, 0.113, 21.7], [7.767, 0.274, 18.016], [0.887, 7.371, 21.62], [7.423, 1.919, 23.515], [3.645, 5.417, 24.903], [3.646, 8.916, 24.902], [6.31, 3.669, 23.803], [8.853, 7.215, 21.431], [7.892, 3.207, 16.146], [9.995, 8.999, 21.195], [2.173, 8.918, 23.514], [0.775, 3.691, 21.71], [4.72, 5.992, 15.754], [6.975, 7.272, 15.026], [0.495, 8.814, 19.356], [2.534, 10.183, 17.401], [6.157, 3.725, 21.692], [2.793, 6.874, 17.854], [3.553, 6.926, 20.936], [10.46, 1.923, 21.139], [1.06, 0.168, 23.803], [8.897, 1.918, 24.904], [10.192, 3.673, 25.272], [10.146, 1.925, 23.318], [1.425, 1.109, 19.623], [7.752, 7.168, 25.328], [1.061, 7.168, 23.8], [8.896, 8.918, 24.902], [2.501, 7.166, 25.326], [10.145, 8.927, 23.316], [10.144, 5.427, 23.317], [3.321, 9.57, 15.597], [0.741, 0.098, 21.767], [5.993, 8.909, 19.805], [1.853, 7.3, 19.817], [2.173, 5.416, 23.514], [7.199, 0.102, 19.98], [6.31, 7.168, 23.802], [8.955, 0.467, 20.843], [6.31, 0.167, 23.802], [6.023, 7.153, 21.687], [7.423, 5.417, 23.516], [10.192, 7.173, 25.273], [0.827, 5.659, 19.632], [3.646, 1.917, 24.904], [4.896, 1.924, 23.32], [4.941, 3.672, 25.275], [4.942, 0.169, 25.274], [4.894, 5.426, 23.318], [8.222, 9.109, 16.3], [2.866, 0.244, 19.112], [6.979, 7.287, 17.933], [0.416, 4.951, 14.748], [8.49, 8.869, 19.606], [8.817, 3.423, 21.087], [2.005, 2.508, 17.281], [6.761, 4.602, 11.206], [3.677, 3.6, 20.986], [10.385, 2.88, 19.166], [9.572, 5.986, 14.97], [8.031, 6.987, 16.586], [1.905, 8.289, 14.961], [9.651, 7.395, 17.289], [6.812, -0.086, 14.382], [10.482, 3.726, 13.68], [1.452, 6.055, 13.654], [3.35, 5.513, 16.899], [0.352, 2.358, 17.557], [4.587, 8.367, 14.622], [6.374, 1.938, 16.294], [8.504, 5.466, 19.716], [6.742, 0.084, 16.295], [7.763, 5.236, 16.547], [3.216, 8.961, 19.604], [7.232, 4.139, 14.259], [7.381, 3.807, 19.894], [10.059, 3.522, 16.333], [10.371, 0.632, 17.257], [1.938, 4.826, 15.987], [6.135, 4.519, 12.959]]}, "run_times": ["melt and quench of 2 cells with the learned potential PET-MAD, 64 runs (175 atoms): 2,414 to 6,155 s each on 4 vCPUs (AMD EPYC, Intel Xeon).", "r²SCAN relaxation, 128 runs (175 atoms): 132 to 1,248 s each on 16 vCPUs (AMD EPYC, Intel Xeon).", "HSE06 single point, 4 runs (175 atoms): 655 to 1,782 s each on 16 vCPUs (AMD EPYC, Intel Xeon)."]}